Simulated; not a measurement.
{"formula": "Mg4IrPt2", "space_group": "R-3m", "property": "electric field gradients and quadrupole couplings", "method": {"name": "r²SCAN", "program": "dft", "known_error": "These runs use's own PAW data, which differ from the ground state's."}, "notes": ["The gradients are for atoms at rest. Vzz is the tensor's principal value of largest size. A coupling is the size of eQVzz/h, for the isotope's tabulated quadrupole moment Q (Stone, IAEA, INDC(NDS)-0833, 2021). A site's number counts its element's sites in the structure's order.", "Spin–orbit coupling is left out, which can move the gradients at and beside Ir and Pt. In our tests it moved some heavy elements' by next to nothing, and Bi's in Bi₂Se₃ by over half.", "We haven't compared a gradient at Pt with measurement, so the known error doesn't cover it."], "caution": "Some of these results are doubtful; see the notes after them.", "values": {"sites": {"Mg1": {"Vzz_1e21_V_per_m2": -1.73, "asymmetry": 0.0, "isotope": "25Mg", "quadrupole_coupling_size_MHz": 8.34, "highest_NQR_line_MHz": 2.5}, "Mg2": {"Vzz_1e21_V_per_m2": 1.62, "asymmetry": 0.0, "isotope": "25Mg", "quadrupole_coupling_size_MHz": 7.78, "highest_NQR_line_MHz": 2.34}, "Ir": {"Vzz_1e21_V_per_m2": -2.59, "asymmetry": 0.0, "Vzz_axis": "along c (towards a neighbouring Mg)", "isotope": "191Ir", "quadrupole_coupling_size_MHz": 51.2, "highest_NQR_line_MHz": 25.6}, "Pt": {"Vzz_1e21_V_per_m2": 11.4, "asymmetry": 0.0}}}, "structure": {"cell": {"a": 4.452, "c": 20.964}, "sites": [["Mg", "6c", 0, 0, 0.1279], ["Mg", "6c", 0, 0, 0.3817], ["Ir", "3a", 0, 0, 0], ["Pt", "6c", 0, 0, 0.2546]], "relaxed_in": "r²SCAN", "starting_structure": "a calculated one from the Alexandria database"}, "ground_state": {"method": "r²SCAN", "program": "dft", "energy_above_hull_meV_per_atom": 80, "magnetic_order": "none"}, "notes_on_the_results": {"notes": ["By Löwdin's projections in the DFT code, Ir's d orbitals hold 8.67 electrons, and dxy + dx²−y² − (dxz + dyz)/2 − dz² is +0.02, with z along the axis of Vzz. These counts move charge from anions to cations, so they compare only between sites with like neighbours, and to about 0.03 electron. A positive imbalance makes Vzz more positive, but uneven p orbitals, which aren't counted, often outweigh it.", "The gradient at Pt is what is left of large parts that cancel.", "The gradient at Ir is less sure than the known error says.", "At Mg1, Mg2 and Pt, a coarser mesh of k-points may change the gradient by up to a quarter, or by 0.04 × 10²¹ V/m² where it is small."]}, "run_times": {"this_property": ["r²SCAN single point with electric field gradients (7 atoms, 4,000 k-points): 49 s on 4 vCPUs (Intel Xeon).", "r²SCAN single point with electric field gradients on a coarser k-mesh as a check (7 atoms, 1,568 k-points): 33 s on 4 vCPUs (Intel Xeon).", "r²SCAN single point (7 atoms, 864 k-points): 14 s on 4 vCPUs (AMD EPYC).", "Together these used 6.4 vCPU-minutes."]}}